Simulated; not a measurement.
{"formula": "IrPd5Al6", "space_group": "Immm", "property": "electric field gradients and quadrupole couplings", "method": {"name": "r²SCAN", "program": "dft", "known_error": "In our tests on 74 crystals, 83 quadrupole couplings of various elements lay typically 10% from the measured ones, and within 25% four times in five, though small ones can be far off."}, "notes": ["Spin–orbit coupling is left out, which can move the gradients at and beside Ir. In our tests it moved some heavy elements' by next to nothing, and Bi's in Bi₂Se₃ by over half."], "caution": "Some of these results are doubtful; see the notes after them.", "values": {"sites": null}, "structure": {"cell": {"a": 4.32, "b": 6.042, "c": 12.96}, "sites": [["Ir", "2a", 0, 0, 0], ["Pd", "2d", 0.5, 0, 0.5], ["Pd", "4i", 0, 0, 0.3326], ["Pd", "4j", 0.5, 0, 0.1681], ["Al", "4h", 0, 0.2547, 0.5], ["Al", "8l", 0, 0.2478, 0.1646]], "relaxed_in": "r²SCAN", "starting_structure": "a calculated one from the Alexandria database"}, "ground_state": {"method": "r²SCAN", "program": "dft", "energy_above_hull_meV_per_atom": 47, "magnetic_order": "none"}, "notes_on_the_results": {"notes": ["The gradients are for atoms at rest. Vzz is the tensor's principal value of largest size, in 10²¹ V/m², and η its asymmetry. C_Q is the size of eQVzz/h, for ¹⁹¹Ir, which has spin 3/2 and Q = +816 mb (Stone, IAEA, INDC(NDS)-0833, 2021). A site's number counts its element's sites in the structure's order. None is given as a value, since a gradient at Ir didn't settle.", "The gradient at Ir didn't settle, since its Vzz of about −0.84 changes by 0.69 on a coarser mesh of k-points.", "Vzz at other sites: Pd1 −2.40, Pd2 −0.11, Pd3 +1.01, Al1 +0.85 (with η = 0.95, so of unsure sign), Al2 −0.89. Vzz at Pd2 is unsure, since it changes much with the k-points.", "At another element's site that isn't called unsure, a coarser mesh of k-points may change the gradient by up to a quarter, or by 0.04 × 10²¹ V/m² where it is small.", "The remaining notes are on the crystal's structure and ground state.", "The crystal's relaxation began in space group C2/m with 12 atoms in the primitive cell, and ended within 0.03 Å of the higher symmetry of space group Immm."]}, "run_times": {"this_property": ["r²SCAN single point with electric field gradients, 2 runs (12 atoms, 800 eV cutoff): 31 s (512 k-points) and 54 s (1,125 k-points) on 16 vCPUs (AMD EPYC)."]}}